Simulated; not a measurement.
{"formula": "CsTlGeF6", "space_group": "P312", "property": "Bader charges", "method": {"name": "r²SCAN, with Bader's analysis of the density", "program": "our DFT code", "known_error": "In our tests on over 100 crystals, our DFT code's and VASP's mean charges of an element differed by 0.01 e in the median, and by about 0.3 e at most, in perchlorates, where our DFT code's match a calculation with all the electrons."}, "notes": ["A Bader charge is not an oxidation state: in a salt it's usually smaller, and in an alloy it also counts how the atoms share the space.", "Our own script averages the atoms' charges, and gives any maximum of the density on a bond between two like atoms of a non-metal or metalloid to those atoms.", "The values leave out spin–orbit coupling.", "The remaining notes are on the crystal's structure and ground state.", "Without spin–orbit coupling, the gap in r²SCAN of a halide of Tl or Pb is typically about 10% too narrow.", "With spin–orbit coupling a gap in r²SCAN is usually too narrow, so it needn't be nearer the real one than the gap without."], "structure": {"cell": {"a": 6.399, "c": 5.514}, "sites": [["Cs", "1a", 0, 0, 0], ["Tl", "1d", "1/3", "2/3", 0.5], ["Ge", "1f", "2/3", "1/3", 0.5], ["F", "6l", 0.4346, 0.1021, 0.6881]], "relaxed_in": "r²SCAN", "starting_structure": "a calculated one from the Alexandria database"}, "values": {"mean_charges_e": {"Cs": 0.95, "Tl": 0.9, "Ge": 2.79, "F": -0.77}, "mean_basin_volumes_Å3": {"Cs": 39.2, "Tl": 32.4, "Ge": 5.5, "F": 16.8}}, "ground_state": {"method": "r²SCAN", "program": "our DFT code", "energy_above_hull_meV_per_atom": 58, "magnetic_order": "none"}, "notes_on_the_results": {"notes": ["The basins leave out 9% of the cell, where the density is under 0.001 electrons per bohr³."]}, "run_times": {"this_property": ["Our DFT code, r²SCAN single point with Bader charges (9 atoms, 252 k-points): 8 s on 4 vCPUs (AMD EPYC)."]}}